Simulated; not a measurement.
{"formula": "Zr2MoPd", "space_group": "P4/mmm", "property": "Bader charges", "method": {"name": "r²SCAN, with Bader's analysis of the density", "program": "our DFT code", "known_error": "In our tests on over 100 crystals, our DFT code's and VASP's mean charges of an element differed by 0.01 e in the median, and by about 0.3 e at most, in perchlorates, where our DFT code's match a calculation with all the electrons."}, "notes": ["A Bader charge is not an oxidation state: in a salt it's usually smaller, and in an alloy it also counts how the atoms share the space.", "Our own script averages the atoms' charges, and gives any maximum of the density on a bond between two like atoms of a non-metal or metalloid to those atoms.", "Electrons between the atoms, as in an electride, count as an atom's unless the density has a maximum there."], "caution": "The crystal's structure or ground state is in some doubt; see the notes after the results.", "values": {"mean_charges_e": {"Zr": 1.27, "Mo": -1.17, "Pd": -1.38}, "mean_basin_volumes_Å3": {"Zr": 14.8, "Mo": 21.9, "Pd": 22.7}}, "structure": {"cell": {"a": 3.353, "c": 6.594}, "sites": [["Zr", "2g", 0, 0, 0.2407], ["Mo", "1c", 0.5, 0.5, 0], ["Pd", "1d", 0.5, 0.5, 0.5]], "relaxed_in": "r²SCAN", "starting_structure": "a calculated one from the Open Quantum Materials Database"}, "ground_state": {"method": "r²SCAN", "program": "our DFT code", "energy_above_hull_meV_per_atom": 0, "magnetic_order": "none"}, "notes_on_the_results": {"notes": ["The remaining notes are on the crystal's structure and ground state.", "Learned potentials relaxed some other structures of this formula and put them higher, and DFT didn't calculate them, so one may still be lower."]}, "run_times": {"this_property": ["Our DFT code, r²SCAN single point with Bader charges (4 atoms, 2,744 k-points): 20 s on 4 vCPUs (AMD EPYC)."]}}